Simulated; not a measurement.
{"formula": "Hf2Pd2InSb", "space_group": "I-42d", "property": "piezoelectric response", "method": {"name": "r²SCAN, from the Berry phases and stresses of strained cells, the Born charges and the vibrations at Γ, at 0 K", "program": "dft", "known_error": "In our tests of r²SCAN on three crystals like wurtzite, d₃₃ was 2 to 20% from the measured one, and a soft crystal's coefficients, or those whose electrons' and atoms' parts largely cancel, can be much further off."}, "notes": ["The coefficients are the independent ones of one domain, in Voigt's notation, with x along a and y in the plane of a and b. e is for a held strain, and d for a free crystal. Both change sign in the inverted crystal.", "The values leave out spin–orbit coupling.", "The remaining notes are on the crystal's structure and ground state.", "In an intermetallic compound, boride, carbide or silicide of a transition metal, the gap in r²SCAN can be too wide as well as too narrow."], "structure": {"cell": {"a": 6.318, "c": 12.691}, "sites": [["Hf", "8c", 0, 0, 0.2449], ["Pd", "8d", 0.2566, 0.25, 0.125], ["In", "4a", 0, 0, 0], ["Sb", "4b", 0, 0, 0.5]], "relaxed_in": "r²SCAN", "starting_structure": "a calculated one from the Open Quantum Materials Database"}, "values": {"largest_longitudinal_e_C_per_m2": 0.13, "largest_longitudinal_d_pC_per_N": 0.9, "largest_shear_d_pC_per_N": 1.7, "size_of_hydrostatic_d_pC_per_N": 0.0, "largest_longitudinal_g_mV_m_per_N": 4.7, "largest_thickness_coupling_k2_percent": 0.0, "largest_shear_thickness_coupling_k2_percent": 0.1, "largest_clamped_film_e31f_C_per_m2": 0.12, "largest_harvesting_figure_GPa": 0.07, "e_C_per_m2": {"e14": -0.12, "e36": -0.11}, "d_pC_per_N": {"d14": -1.7, "d36": -1.5}, "elastic_constants_GPa": {"C11": 198, "C12": 99.5, "C13": 99.5, "C33": 193, "C44": 69.7, "C66": 69.3}}, "ground_state": {"method": "r²SCAN", "program": "dft", "energy_above_hull_meV_per_atom": 0, "magnetic_order": "none"}, "notes_on_the_results": {"notes": ["The longitudinal e is largest in size along (x, y, z) = (0.58, 0.58, 0.58), at −0.13 C/m². Of that, 0.00 comes from the electrons with the atoms held, and −0.13 from the atoms' shifts, to which the vibration at 148 cm⁻¹ (51% Hf, 27% In and 18% Sb, by kinetic energy) gives −0.32.", "A plate's most nearly longitudinal thickness vibration has a coupling k² of under 0.1%, however the plate is cut. A shear thickness vibration's k² is up to 0.1%, with the normal along the lattice's [110]. Its motion is along (x, y, z) = (0.00, 0.00, 1.00), with an e of 0.12 C/m² in size and a stiffness at zero field of 69.7 GPa. The static permittivity along that normal is 22.6.", "In a film that its substrate holds in the plane, the transverse coefficient e₃₁,f, which is the charge on its faces for a stretch in the plane, is up to 0.12 C/m² in size, with the film's normal along (x, y, z) = (0.50, 0.70, 0.51). With that normal, e₃₁,f is +0.12 C/m² for a stretch along (x, y, z) = (−0.69, −0.04, 0.72), against +0.09 for one across that. Of the +0.12, 0.00 comes from the electrons with the atoms held, and +0.12 from the atoms' shifts, to which the vibration at 148 cm⁻¹ (51% Hf, 27% In and 18% Sb, by kinetic energy) gives +0.38. The harvesting figure e₃₁,f²/ε is up to 0.07 GPa, with the normal along (x, y, z) = (0.50, 0.70, 0.51), where the film's relative permittivity is 22.6.", "In size, the largest longitudinal d is 0.9 pC/N, along (x, y, z) = (0.58, 0.58, 0.58). The largest voltage coefficient g of a plate with electrodes on its faces, which is d over the free crystal's permittivity, both along its normal, is 4.7 mV m/N, along (x, y, z) = (0.58, 0.58, 0.58). The largest shear coefficient of any cut is 1.7 pC/N in size, with the field along a, and the shear in the plane normal to the field. The crystal isn't polar, so an equal pressure on all sides gives no polarisation."]}, "run_times": {"this_property": ["r²SCAN DFPT Γ-point phonons, permittivity and Born charges with their ground state (12 atoms, 147 k-points, further k-points of its own for the field's response): 2.6 min on 16 vCPUs (AMD EPYC).", "r²SCAN single point with Berry-phase polarisation, 2 runs (12 atoms, 7×7×7 k-mesh): 47 to 68 s each on 4 vCPUs (AMD EPYC).", "r²SCAN single point with Berry-phase polarisation, 3 runs (12 atoms, 7×7×7 k-mesh): 25 to 39 s each on 16 vCPUs (AMD EPYC), summing to 1.7 min.", "Together these used 76 vCPU-minutes."]}}